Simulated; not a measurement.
{"formula": "ThRu4P12", "space_group": "Im-3", "property": "Seebeck coefficient against doping and temperature", "of": {"carriers": "holes"}, "method": {"name": "Boltzmann equation at a constant relaxation time, on r²SCAN's bands with spin–orbit coupling", "program": "The DFT code and BoltzTraP2 26.3.1", "known_error": "In our tests on 18 doped crystals with gaps under 1 eV in r²SCAN, it missed 76 measured coefficients by 24 μV/K in the median, and nine in ten by under 100."}, "notes": ["BoltzTraP2 interpolated the bands from 268 k-points that symmetry leaves distinct, and misses further points near the edges by about 1 meV.", "The undoped values hang on the gap, and the coefficient above all on the assumption that electrons and holes have the same relaxation time.", "Each mass is that of one parabolic band with as many holes and the same conductivity or Seebeck coefficient. Those are of the holes alone, and count the undoped crystal's own among them.", "While one sign of carrier conducts, the coefficient depends on how the relaxation time changes with energy, and not on its length. The second set of values has scattering in proportion to the density of states, which in doped crystals missed measurements by more, nearly always falling short, and sometimes had the wrong sign.", "Doping only moves the Fermi level in the static crystal's bands, which is crude at 10²¹ per cm³. Phonon drag and polarons are left out, and whether the crystal can be so doped or so heated isn't calculated."], "caution": "Some of these results are doubtful; see the notes after them.", "structure": {"cell": {"a": 8.074}, "sites": [["Th", "2a", 0, 0, 0], ["Ru", "8c", 0.25, 0.25, 0.25], ["P", "24g", 0, 0.144, 0.3557]], "relaxed_in": "r²SCAN", "starting_structure": "a calculated one from the Materials Project"}, "values": {"net_doping_per_cm3": [1e+18, 1e+19, 1e+20, 1e+21], "seebeck_coefficient_microvolt_per_K": {"300 K": [244, 144, 40, null], "600 K": [83, 121, 78, null], "900 K": [62, 75, 100, null]}, "seebeck_coefficient_with_scattering_by_density_of_states_microvolt_per_K": {"300 K": [251, 103, 18, null], "600 K": [157, 134, 39, null], "900 K": [118, 112, 59, null]}, "conductivity_over_relaxation_time_1e18_per_ohm_m_s": {"300 K": [0.14, 0.99, 8.2, null], "600 K": [1.3, 1.7, 8.0, null], "900 K": [3.8, 4.0, 8.2, null]}, "undoped_seebeck_coefficient_microvolt_per_K": {"300 K": 141, "600 K": 77, "900 K": 60}, "undoped_seebeck_coefficient_with_scattering_by_density_of_states_microvolt_per_K": {"300 K": 309, "600 K": 160, "900 K": 118}, "undoped_conductivity_over_relaxation_time_1e18_per_ohm_m_s": {"300 K": 0.078, "600 K": 1.3, "900 K": 3.8}, "undoped_carriers_of_each_sign_per_cm3": {"300 K": 6.1e+17, "600 K": 1.2e+19, "900 K": 3.7e+19}, "fermi_level_below_the_valence_band_top_eV": {"300 K": [-0.02, 0.05, 0.26, null], "600 K": [0.03, 0.05, 0.25, null], "900 K": [0.09, 0.1, 0.24, null]}, "conductivity_mass_in_electron_masses": {"300 K": [0.28, 0.29, 0.34, null], "600 K": [0.3, 0.31, 0.35, null], "900 K": [0.34, 0.34, 0.37, null]}, "seebeck_mass_in_electron_masses": {"300 K": [0.26, 0.27, 0.29, null], "600 K": [0.28, 0.28, 0.29, null], "900 K": [0.29, 0.29, 0.3, null]}, "highest_power_factor_over_relaxation_time_1e10_W_per_m_K2_s": {"300 K": 2.0, "600 K": 5.2, "900 K": 8.5}, "doping_at_that_power_factor_per_cm3": {"300 K": 1e+19, "600 K": 6e+19, "900 K": 1e+20}, "seebeck_coefficient_at_that_power_factor_microvolt_per_K": {"300 K": 129, "600 K": 103, "900 K": 91}, "with_a_coefficient_of_at_least_100_microvolt_per_K": {"highest_power_factor_over_relaxation_time_1e10_W_per_m_K2_s": {"900 K": 8.2}, "doping_at_that_power_factor_per_cm3": {"900 K": 1e+20}, "seebeck_coefficient_at_that_power_factor_microvolt_per_K": {"900 K": 100}}, "gap_of_these_bands_eV": 0.2}, "ground_state": {"method": "r²SCAN", "program": "dft", "energy_above_hull_meV_per_atom": 0, "magnetic_order": "none"}, "notes_on_the_results": {"notes": ["The undoped crystal's own electrons and holes change the coefficient by 10 μV/K or more up to 10¹⁸ per cm³ at 300 K, up to 10¹⁹ at 600 K and up to 10²⁰ at 900 K, and the second set's often at heavier doping and lower temperature too. Those values hang on the gap, and on giving electrons and holes the same relaxation time. r²SCAN usually makes a gap too narrow. HSE06 gives these bands a gap of 0.37 eV.", "The bands have a gap of 0.20 eV, against a gap of 0.22 eV without spin–orbit coupling. r²SCAN puts empty f bands too low and filled ones too high, so these results would be unreliable if the narrow f bands of Th lay near a band edge, which this calculation doesn't tell.", "Within 0.3 eV of their top, the valence bands have maxima at Γ (one valley).", "A null Seebeck coefficient at one doping is where the Fermi level would lie over 0.5 eV beyond the gap, which wasn't calculated.", "The highest power factor is sought among the dopings of 10¹⁷ to 10²¹ per cm³ that give the coefficient the carriers' own sign, and leave the Fermi level within 0.5 eV of the gap. At 900 K its coefficient is under 100 μV/K in size, so the carriers' own conduction of heat would leave a poor thermoelectric.", "The remaining notes are on the crystal's structure and ground state.", "In r²SCAN, a gap as narrow as this crystal's is often half the real one, or less."]}, "run_times": {"this_property": ["r²SCAN+SOC single point with band energies, 3 runs (17 atoms, 5×5×5 k-mesh): from 17 s (bands at 18 k-points) to 59 s (bands at 180 k-points) on 16 vCPUs (AMD EPYC), summing to 1.9 min.", "BoltzTraP2, band interpolation and Boltzmann transport (17 atoms, 10 bands, 268 irreducible k-points): 5 s on 4 vCPUs (AMD EPYC).", "BoltzTraP2, band interpolation and search for valleys (17 atoms, 10 bands, 268 irreducible k-points): 3 s on 4 vCPUs (AMD EPYC).", "Together these used 31 vCPU-minutes."]}}